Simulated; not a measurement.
{"formula": "SrAuScSe3", "space_group": "P2_1/m", "property": "Mössbauer parameters", "of": {"nucleus": "197Au"}, "method": {"name": "r²SCAN", "program": "dft", "known_error": "Those of linear gold(I) were 11 to 38% too small, and those of square-planar gold(III) up to 1.9 mm/s off, most of all where the measured one is near zero."}, "notes": ["Spin–orbit coupling is left out, which can move the gradients at and beside Au. In our tests it moved some heavy elements' by next to nothing, and Bi's in Bi₂Se₃ by over half."], "caution": "The crystal's structure or ground state is in some doubt; see the notes after the results.", "structure": {"cell": {"a": 8.034, "b": 4.033, "c": 9.32, "beta": 105.9}, "sites": [["Sr", "2e", 0.2157, 0.25, 0.2563], ["Au", "2e", 0.1138, 0.25, 0.5823], ["Sc", "2e", 0.6787, 0.25, 0.166], ["Se", "2e", 0.0946, 0.25, 0.8595], ["Se", "2e", 0.5617, 0.25, 0.8623], ["Se", "2e", 0.6982, 0.25, 0.4644]], "relaxed_in": "r²SCAN", "starting_structure": "a calculated one from the Open Quantum Materials Database"}, "values": {"sites": {"Au": {"isomer_shift_mm_per_s": null, "quadrupole_splitting_mm_per_s": 1.83, "Vzz_1e21_V_per_m2": 17.3, "asymmetry": 0.08, "Vzz_axis": "at 68° to its shortest bond (to Se)"}}}, "ground_state": {"method": "r²SCAN", "program": "dft", "energy_above_hull_meV_per_atom": 66, "magnetic_order": "none"}, "notes_on_the_results": {"notes": ["The parameters are for atoms at rest. Velocities are for the γ ray of 77.3 keV. The splitting has the sign of eQVzz, for the ground level's tabulated quadrupole moment Q of +547 mb (Stone, IAEA, INDC(NDS)-0833, 2021).", "At Au the isomer shift comes out as −1.02 mm/s.", "By Löwdin's projections in the DFT code, Au's d orbitals hold 9.73 electrons, and dxy + dx²−y² − (dxz + dyz)/2 − dz² is −0.02, with z along the axis of Vzz. These counts move charge from anions to cations, so they compare only between sites with like neighbours, and to about 0.03 electron. A positive imbalance makes Vzz more positive, but uneven p orbitals, which aren't counted, often outweigh it.", "The isomer shift is against a source in Pt, from the density at the nucleus by a straight line that is fitted to the measured shifts of 12 sites. It misses those by nearly a fifth of their range, so the shift isn't given as a value.", "The remaining notes are on the crystal's structure and ground state.", "In r²SCAN, a gap as narrow as this crystal's is often half the real one, or less."]}, "run_times": {"this_property": ["r²SCAN single point with electric field gradients (12 atoms, 660 k-points): 46 s on 16 vCPUs (Intel Xeon).", "r²SCAN single point with electric field gradients on a coarser k-mesh as a check (12 atoms, 288 k-points): 97 s on 4 vCPUs (Intel Xeon).", "r²SCAN single point (12 atoms, 288 k-points): 23 s on 16 vCPUs (AMD EPYC).", "Together these used 25 vCPU-minutes."]}}